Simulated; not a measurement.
{"formula": "Mg2PtBi", "space_group": "P4/mmm", "property": "relaxed structure and formation energy", "method": {"name": "r²SCAN", "program": "dft", "known_error": "On compounds other than oxides and halides in our tests, it missed measured formation enthalpies by 0.06 eV per atom and volumes by 1.6% on average. Its competing phases and elements may have used any of our builds. Put on one zero, their energies agreed within 0.13 meV per atom in nine of ten, but about one magnetic run in fifty ended in another state."}, "notes": ["A learned potential took the relaxation's first steps, and DFT finished it. No distortion of lower symmetry was looked for, except any that an order of spins or orbitals brings, so the crystal may be unstable against one.", "The values with spin–orbit coupling rest on a further run, with no atom moved. All the others leave it out. In our tests on four compounds of Pb, formation energies lay 0.12 eV per atom below measured enthalpies on average without the coupling, and 0.03 below with it.", "The hull is built from a list of measured and predicted phases of these elements, in the same method. Most of those were relaxed by a learned potential and then loosely by DFT, which in a few left the potential's cell as it was.", "In our tests the cohesive energies of 22 transition metals missed by 0.4 eV per atom on average, and a compound carries its elements' errors in proportion.", "Without spin–orbit coupling, which lowers free atoms of Tl, Pb, Bi and Po, the cohesive energy is too high.", "The states at the Fermi level are averaged over about 0.1 eV.", "The formation energy is relative to hcp Mg, fcc Pt and rhombohedral Bi.", "Our list of phases has no other structure of this formula, so none was compared."], "structure": {"cell": {"a": 3.254, "c": 7.947}, "sites": [["Mg", "2g", 0, 0, 0.1862], ["Pt", "1c", 0.5, 0.5, 0], ["Bi", "1d", 0.5, 0.5, 0.5]], "relaxed_in": "r²SCAN", "before_relaxation": {"source": "a calculated one from the Alexandria database", "space_group": "P4/mmm", "cell": {"a": 3.275, "c": 8.016}, "sites": [["Mg", "2g", 0, 0, 0.187], ["Pt", "1c", 0.5, 0.5, 0], ["Bi", "1d", 0.5, 0.5, 0.5]]}}, "values": {"formation_energy_eV_per_atom": -0.487, "energy_above_hull_meV_per_atom": 104, "cohesive_energy_eV_per_atom": 3.33, "band_gap_eV": 0.0, "states_at_fermi_level_per_eV_per_atom": 0.37, "unenhanced_sommerfeld_coefficient_mJ_per_K2_per_mol_of_atoms": 0.87, "density_g_per_cm3": 8.94, "volume_Å3_per_atom": 21.03, "magnetic_order": "none", "formation_energy_with_spin_orbit_eV_per_atom": -0.447, "band_gap_with_spin_orbit_eV": 0.0, "states_at_fermi_level_with_spin_orbit_per_eV_per_atom": 0.42, "dimensions_of_bonding": 3, "is_polar": false, "nearest_neighbours_Å": {"Mg–Pt": 2.74, "Bi–Bi": 3.25}, "neighbours": {"Mg": "4 Pt at 2.74 Å, 5 Mg (1 at 2.96 and 4 at 3.25 Å) and 4 Bi at 3.39 Å", "Pt": "8 Mg at 2.74 Å [cube]", "Bi": "4 Bi at 3.25 Å and 8 Mg at 3.39 Å"}, "shortest_distances_of_other_pairs_Å": {"Pt–Pt": 3.25, "Pt–Bi": 3.97}, "lowest_mixture_of_other_formulas": [{"formula": "MgPt", "space_group": "P4/mmm", "share_of_atoms": 0.5, "formation_energy_eV_per_atom": -0.912, "structure_is_by_analogy": true}, {"formula": "Mg3Bi2", "space_group": "Ia-3", "share_of_atoms": 0.417, "formation_energy_eV_per_atom": -0.324, "structure_is_from": "the Materials Project"}, {"formula": "Bi", "share_of_atoms": 0.083}], "energy_above_that_mixture_meV_per_atom": 104}, "notes_on_the_results": {"notes": ["No lower state came from starting with parallel or opposed spins."]}, "run_times": {"relaxation_and_ground_state": ["The learned potential PET-MAD, first guess at the structure, which DFT may not use (4 atoms): 9 s on 4 vCPUs (Intel Xeon).", "r²SCAN single point, 10 runs: from 6 s (4 atoms, 384 k-points, light settings) to 39 s (8 atoms, 256 k-points, spin-polarised, light settings) on 4 vCPUs, summing to 2.0 min.", "r²SCAN relaxation (4 atoms, 432 k-points, 7 steps): 16 s on 4 vCPUs (Intel Xeon).", "r²SCAN relaxation (4 atoms, 2,400 k-points, 6 steps): 11 s on 16 vCPUs (AMD EPYC).", "r²SCAN single point with band energies (4 atoms, 576 k-points, bands at 228 k-points): 11 s on 4 vCPUs (AMD EPYC).", "r²SCAN single point with density of states (4 atoms, 2,000 k-points): 15 s on 4 vCPUs (AMD EPYC).", "r²SCAN+SOC single point with density of states (4 atoms, 2,000 k-points): 27 s on 16 vCPUs (Intel Xeon).", "Together these used 22 vCPU-minutes."]}}